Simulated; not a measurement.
{"reaction": "Zr(NHtBu)(OMe)3 → Zr(OMe)3 + NHtBu", "what": "Loss of NHtBu from (tert-butylamido)trimethoxozirconium as a radical, in the gas", "ligands": {"NHtBu": "tert-butylamido", "OMe": "methoxo"}, "about": "Each species is calculated as one uncharged molecule in vacuum, in its lowest form found, whatever its form in a real solid, liquid or vapour. Molecules are chosen to fill series, and some have never been made.", "series": ["Loss of NHtBu from M(NHtBu)(OMe)3 as a radical, in the gas", "Loss of X from Zr(OMe)3X as a radical, in the gas", "Loss of NHtBu from Zr(NHtBu)Z3 as a radical, in the gas"], "method": {"program": "The DFT code, in Gaussian basis sets, with all electrons and scalar relativity (X2C).", "structures": "Shapes, conformers and spins were searched with the learned potential OrbMol-v2. The lowest few of each spin were then relaxed in PBE0-D3(BJ), which also gave the harmonic vibrations. That used x2c-TZVPPall on C and H, and the energies' basis on other atoms.", "energies": "Single points on those structures, each with a search for lower electronic states, in x2c-TZVPPall (quadruple zeta from K on) with added diffuse functions, and with no counterpoise correction. Open shells are unrestricted, and so is a singlet where that lowers it. Each species has the spin that is lowest in ωB97M-V, which is the main method. ωB97M(2) is a double hybrid. Its second-order term can fail badly for a partly filled d shell, above all in the first row.", "CCSD(T)": "On restricted Hartree–Fock orbitals, in x2c-TZVPPall, plus MP2's change on going to x2c-QZVPPall with added diffuse functions. Hf to Hg instead have cc-pwCVTZ-PP and cc-pwCVQZ-PP, with core potentials. The valence is correlated, with any shells just under it, and the rest is frozen. It isn't extrapolated to a complete basis.", "thermal_terms": "An ideal gas at 1 bar, of rigid rotors with PBE0-D3(BJ)'s unscaled harmonic vibrations. The entropy of modes under about 100 cm⁻¹ is damped by Grimme's formula. Only one conformer counts, so entropies and free energies of floppy molecules are rough. All the methods share these terms, and the spin–orbit shift.", "charges_and_bond_orders": "Intrinsic charges and spin populations come from the DFT code's own form of intrinsic atomic orbitals, and bond orders are Wiberg–Mayer indices in similar orbitals.", "spin_orbit_coupling": "Its shift is that of self-consistent two-component PBE0, in a triple-zeta basis with spin–orbit core potentials on heavy atoms. A light degenerate radical has its first-order lowering instead, and a free F, Cl or Br atom has its hydride's shift plus that lowering (an atom's from the DFT code's built-in PBE atom)."}, "check_against_measurements": "This reaction counts as unchecked, as the check had too few cases like it. On 30 measured transition metals' bond enthalpies (nearly all to F, Cl or methyl, and none of them to Zr or Hf), ωB97M-V is off by a mean of 18 kJ/mol (4.8%), and passes the marks that were set beforehand.", "check_of_the_search": "Of 139 random reactions that were searched again, with 2.5 times the effort and other random starts, 0 of 263 species and 2 of 32 saddles came out over 4 kJ/mol lower. The largest fall in a barrier was 41 kJ/mol (13%). The reaction enthalpies moved by a mean of 0.1 kJ/mol (0.04%). That leaves out 1 whose repeat hadn't ended.", "products_less_reactants": {"enthalpy_at_298_K_kJ_per_mol": {"ωB97M-V": 387.9, "PBE0-D3(BJ)": 373.4, "r²SCAN-D4": 363.9, "ωB97M(2)": 388.5, "CCSD(T)": 390.0}, "agreement": "The 5 values agree on its sign. They span 26 kJ/mol, or 7% of ωB97M-V's.", "its_parts_kJ_per_mol": {"ωB97M-V electronic energy": 396.4, "spin–orbit shift": 0.0, "PBE0-D3(BJ) zero-point energy": -8.6, "heating to 298 K": 0.1}, "PBE0-D3(BJ)_entropy_at_298_K_J_per_mol_K": 192, "ωB97M-V_Gibbs_energy_at_1_bar_kJ_per_mol": {"298 K": 330, "500 K": 288, "700 K": 245}, "D3(BJ)_dispersion's_part_of_PBE0's_value_kJ_per_mol": 19.1}, "the_broken_bond_in_PBE0-D3(BJ)": {"ligand": "NHtBu", "distances_Å": {"Zr–N": 2.05}, "bond_order": 0.96, "relaxed_force_constant_N_per_m": 281, "ligand's_intrinsic_charge_e": -0.37, "ligand's_Bader_charge_e": -0.6, "electronic_energy_to_part_the_unrelaxed_fragments_kJ_per_mol": 411, "their_relaxation_afterwards_kJ_per_mol": {"the rest": -27, "the ligand": -3}}, "ceilings_on_the_rate": {"method": "A rough ceiling, as no path was searched: the equilibrium constant, times the rate at which the two products would rejoin if every collision of hard spheres 5 Å across did so, and at most kT/h. A barrier to rejoining, a change of spin or the need to line up makes the real rate lower, perhaps by powers of ten. It's the forward rate alone, in the high-pressure limit, so a small molecule at a reactor's pressure can be far slower, and a surface far faster. The rates aren't checked against measurements, and an error of 10 kJ/mol changes one 8-fold at 300 °C. The methods share their entropies, whose error can be tenfold too, and isn't in the spread.", "200 °C": {"log10_of_the_rate_per_s": {"ωB97M-V": -22.7, "PBE0-D3(BJ)": -21.1, "r²SCAN-D4": -20.0, "ωB97M(2)": -22.7, "CCSD(T)": -22.9}, "spread_across_methods_in_powers_of_ten": 2.9, "in_ωB97M-V": {"set_by": "the products' parting", "ΔH_kJ_per_mol": 386, "log10_of_the_prefactor_of_exp(−ΔH/RT)_per_s": 19.9}}, "300 °C": {"log10_of_the_rate_per_s": {"ωB97M-V": -15.1, "PBE0-D3(BJ)": -13.8, "r²SCAN-D4": -12.9, "ωB97M(2)": -15.2, "CCSD(T)": -15.3}, "spread_across_methods_in_powers_of_ten": 2.4, "in_ωB97M-V": {"set_by": "the products' parting", "ΔH_kJ_per_mol": 385, "log10_of_the_prefactor_of_exp(−ΔH/RT)_per_s": 19.9}}, "400 °C": {"log10_of_the_rate_per_s": {"ωB97M-V": -9.8, "PBE0-D3(BJ)": -8.7, "r²SCAN-D4": -8.0, "ωB97M(2)": -9.9, "CCSD(T)": -10.0}, "spread_across_methods_in_powers_of_ten": 2.0, "in_ωB97M-V": {"set_by": "the products' parting", "ΔH_kJ_per_mol": 383, "log10_of_the_prefactor_of_exp(−ΔH/RT)_per_s": 19.9}}}, "species": [{"species": "Zr(NHtBu)(OMe)3", "name": "(tert-butylamido)trimethoxozirconium", "formula": "C7H19NO3Zr", "spin": "singlet", "starts_relaxed": {"by the learned potential": 40, "by DFT, until clearly higher": 1}, "in_PBE0-D3(BJ)": {"bonds_to_the_centre": [{"ligand": "NHtBu", "count": 1, "distances_Å": {"Zr–N": 2.05}, "bond_order": 0.96, "relaxed_force_constant_N_per_m": 281, "ligand's_intrinsic_charge_e": -0.37}, {"ligand": "OMe", "count": 3, "distances_Å": {"Zr–O": 1.931}, "bond_order": 0.93, "relaxed_force_constant_N_per_m": 363, "ligand's_intrinsic_charge_e": -0.41}], "angles_degrees": {"N–Zr–O": [105, 110], "O–Zr–O": [109, 112]}, "centre's_charge_e": {"intrinsic": 1.56, "Bader": 2.59}, "dipole_moment_D": 0.14, "highest_filled_level_eV": -6.26, "orbital_gap_eV": 5.94, "zero_point_energy_kJ_per_mol": 685.2, "entropy_at_298_K_J_per_mol_K": 609, "strongest_harmonic_infrared_bands_[cm⁻¹,km/mol]": [[530, 289], [1210, 1319], [1239, 313], [2996, 272], [3059, 125]], "atoms_Å": "Zr 0.000 0.000 0.000; C 2.647 2.972 1.374; C 1.148 2.736 1.194; C 0.583 2.090 2.455; C 0.444 4.071 0.951; N 0.912 1.834 0.078; H 2.849 3.644 2.212; H 3.073 3.420 0.473; H 3.158 2.025 1.555; H 1.076 1.134 2.654; H 0.735 2.731 3.325; H -0.492 1.915 2.353; H 0.604 4.764 1.780; H 0.823 4.541 0.040; H -0.629 3.913 0.828; H 1.279 2.227 -0.782; C 1.575 -2.020 2.097; O 0.905 -1.242 1.170; H 2.029 -1.398 2.878; H 0.891 -2.725 2.583; H 2.374 -2.597 1.619; C 0.065 -1.162 -3.077; O 0.130 -0.525 -1.846; H 0.493 -2.169 -3.021; H 0.626 -0.596 -3.828; H -0.971 -1.249 -3.420; C -3.103 0.402 1.074; O -1.838 0.155 0.571; H -3.311 -0.235 1.941; H -3.204 1.447 1.389; H -3.869 0.203 0.316"}}, {"species": "Zr(OMe)3", "name": "trimethoxozirconium", "formula": "C3H9O3Zr", "spin": "doublet", "⟨S²⟩_in_ωB97M-V": 0.751, "starts_relaxed": {"by the learned potential": 32, "by DFT, until clearly higher": 1}, "in_PBE0-D3(BJ)": {"bonds_to_the_centre": [{"ligand": "OMe", "count": 3, "distances_Å": {"Zr–O": 1.922}, "bond_order": 0.99, "relaxed_force_constant_N_per_m": 376, "ligand's_intrinsic_charge_e": -0.39}], "angles_degrees": {"O–Zr–O": [120]}, "centre's_charge_e": {"intrinsic": 1.18, "Bader": 2.04}, "centre's_intrinsic_spin_population": 1.05, "dipole_moment_D": 0.02, "highest_filled_level_eV": -4.37, "orbital_gap_eV": 3.2, "zero_point_energy_kJ_per_mol": 324.6, "entropy_at_298_K_J_per_mol_K": 470, "strongest_harmonic_infrared_bands_[cm⁻¹,km/mol]": [[526, 232], [1181, 38], [1207, 1422], [3007, 354], [3076, 207]], "atoms_Å": "Zr 0.000 0.000 0.000; C -3.122 -0.926 0.592; O -1.811 -0.550 0.332; H -3.511 -0.404 1.472; H -3.182 -2.003 0.779; H -3.768 -0.691 -0.260; C 1.461 -0.836 -2.849; O 0.862 -0.477 -1.650; H 1.580 0.039 -3.496; H 0.855 -1.576 -3.383; H 2.452 -1.267 -2.674; C 1.647 1.797 2.238; O 0.945 1.039 1.312; H 1.871 1.204 3.130; H 1.061 2.669 2.547; H 2.593 2.152 1.817"}}, {"species": "NHtBu", "name": "tert-butylaminyl radical", "formula": "C4H10N", "smiles": "CC(C)(C)[NH]", "spin": "doublet", "⟨S²⟩_in_ωB97M-V": 0.754}], "run_times": ["search over shapes, conformers and spins, with the learned potential OrbMol-v2, 3 runs (15 to 31 atoms): 44 to 410 s each on 4 vCPUs (AMD EPYC).", "PBE0-D3(BJ) relaxations and vibrations, in the DFT code (31 atoms): 336 s on 16 vCPUs (AMD EPYC).", "single points in four functionals, with PBE0's charges and bond orders, in the DFT code (31 atoms): 180 s on 16 vCPUs (AMD EPYC).", "PBE0-D3(BJ) relaxations and vibrations, in the DFT code (16 atoms): 295 s on 8 vCPUs (AMD EPYC).", "single points in four functionals, with PBE0's charges and bond orders, in the DFT code (16 atoms): 196 s on 8 vCPUs (AMD EPYC).", "PBE0-D3(BJ) relaxations and vibrations, in the DFT code (15 atoms): 48 s on 4 vCPUs (AMD EPYC).", "single points in four functionals, with PBE0's charges and bond orders, in the DFT code (15 atoms): 65 s on 4 vCPUs (AMD EPYC).", "PBE0 single points without and with spin–orbit coupling, in the DFT code (31 atoms): 46 s on 8 vCPUs (AMD EPYC).", "CCSD(T) in a triple-zeta basis, and MP2 in a quadruple-zeta one, in the DFT code (31 atoms): 52 s on one H200.", "PBE0 single points without and with spin–orbit coupling, in the DFT code, 2 runs (15 to 16 atoms): 109 to 193 s each on 4 vCPUs (AMD EPYC).", "CCSD(T) in a triple-zeta basis, and MP2 in a quadruple-zeta one, in the DFT code, in which at least one calculation stopped for want of memory (16 atoms): 143 s on 16 vCPUs (AMD EPYC).", "CCSD(T) in a triple-zeta basis, and MP2 in a quadruple-zeta one, in the DFT code (16 atoms): 980 s on 32 vCPUs (AMD EPYC).", "CCSD(T) in a triple-zeta basis, and MP2 in a quadruple-zeta one, in the DFT code (15 atoms): 133 s on 16 vCPUs (AMD EPYC).", "PBE0-D3(BJ) single points of the two unrelaxed fragments, in the DFT code (16 atoms): 16 s on 8 vCPUs (AMD EPYC)."]}